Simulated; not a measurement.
{"formula": "RuSbTe", "space_group": "P2_1/c", "property": "point defect", "of": {"defect": "I on Te's site"}, "method": {"name": "DD-RSH-CAM supercell at one k-point, with the atoms held where r²SCAN left them after a search in PBEsol, and corrected for its size", "program": "VASP 6.6.1, with our DFT code for the band gap and the permittivities, and pydefect 0.10.1 for the correction", "known_error": "Seventeen donors' levels were 0.19 eV from measured ones on average, but the six deeper than 0.1 eV were 0.4 off and the worst 1.7."}, "notes": ["Charges from +1 to −1 were calculated, in a supercell of 48 atoms whose images lie 9.8 Å apart. There, at one mean-value k-point, away from Γ, VASP relaxed eleven defect structures with PBEsol, and then, with r²SCAN, the best at each charge that the defect held. A relaxation stops, often at its first step in the second functional, once it is predicted to gain under 4 meV more in the first or 8 meV in the second, and that gain is counted. One that runs out of steps may have up to 50 meV left. The size correction (after Kumagai and Oba) uses a static permittivity of 30 to 31 by axis.", "Only the nearest neighbours are listed, so longer bonds may be left out."], "caution": "Some of these results are doubtful; see the notes after them.", "values": {"host_band_gap_eV": 0.88}, "structure": {"cell": {"a": 6.648, "b": 6.565, "c": 6.712, "beta": 113.97}, "sites": [["Ru", "4e", 0.2233, 0.0003, 0.2062], ["Sb", "4e", 0.3591, 0.1396, 0.618], ["Te", "4e", 0.1538, 0.635, 0.3201]], "relaxed_in": "r²SCAN", "starting_structure": "a calculated one from the Materials Project"}, "ground_state": {"method": "r²SCAN", "program": "our DFT code", "energy_above_hull_meV_per_atom": 18, "magnetic_order": "none"}, "notes_on_the_results": {"notes": ["VASP then ran DD-RSH-CAM on two of the defect's structures and on the perfect cell, with the atoms held. Those are the states that were stable in r²SCAN or might become so, and the hybrid hasn't tested any other charge. The valence-band top is the perfect cell's highest level, moved by r²SCAN's step from its k-point to the true top, and the gap of 0.9 eV is DD-RSH-CAM's by our DFT code. These values leave out spin–orbit coupling, which hardly changes the ground state's gap. DD-RSH-CAM's share of exact exchange falls from 100% at short range to 5% at long range, which is the inverse of the crystal's electronic permittivity, and is half way between at 0.4 Å. Where a band edge is made of d levels whose shell isn't full, DD-RSH-CAM's gap can be far too wide: by 1 to 3 eV in the monoxides from MnO to NiO (Liu et al., 2020, J. Phys.: Condens. Matter 32, 015502). In our tests it is 0.7 eV too wide in TiO₂, whose shell is empty, and in LiCoO₂, whose cobalt has no moment, it is 6.5 eV where HSE06 gives 4.2.", "As the Fermi level rises through the gap, the defect's charge seems to go from +1 to −1. (+1/−1) isn't settled: at a charge of 0, not every starting structure settled in the search for a distortion that traps its electron. Whatever that state's energy, the charges +1 and −1 cross 0.55 eV above the valence-band top and 0.34 eV below the conduction-band bottom, so the donor level is at least that deep. The charge of −1 may not be stable at all, since the state at a charge of 0 may lie lower.", "Counting from the valence-band top, the study from r²SCAN's energies, in HSE06's gap of 1.1 eV, has (+1/−1) unsettled at 0.81 eV. Not all of that study's levels are settled.", "At a charge of +1, it has 3 Ru at 2.59 to 2.62 Å and 1 Sb at 3.04 Å, where Te had 3 Ru at 2.60 Å and 1 Sb at 2.91 Å. At a charge of −1, it has 3 Ru at 2.68 to 2.71 Å and 1 Sb at 3.04 Å, where Te had 3 Ru at 2.60 Å and 1 Sb at 2.91 Å.", "Not every starting structure settled in the search for a distortion that traps an electron at a charge of +1, so a lower state at a charge of 0 may have been missed.", "The remaining notes are on the crystal's structure and ground state.", "The crystal lies 18 meV per atom above another structure of this formula, one from our own calculations in space group P2_1/c too but with its atoms arranged differently.", "Without spin–orbit coupling, a narrow gap in r²SCAN of a compound of Sb, Te, Hg or Tl can be too wide as well as too narrow."]}, "run_times": {"this_property": ["Our DFT code, r²SCAN DFPT permittivity and Born charges with their ground state (12 atoms, 96 k-points, further k-points of its own for the field's response): 2.4 min on 16 vCPUs (AMD EPYC).", "Our DFT code, RPA@r²SCAN dielectric matrix at one q-point with its ground state (12 atoms, 4 k-points, 1,117 empty bands, 150 eV screening cutoff): 46 s on 16 vCPUs (AMD EPYC).", "Our DFT code, DD-RSH-CAM single point, 2 runs (12 atoms, 64 k-points): 4.2 to 4.8 min each on 16 vCPUs (AMD EPYC).", "Our DFT code, DD-RSH-CAM's screened stand-in single point with band energies (12 atoms, 64 k-points, bands at 4 k-points): 4.4 min on 16 vCPUs (Intel Xeon).", "Our DFT code, r²SCAN single point (12 atoms, 32 k-points): 10 s on 4 vCPUs (AMD EPYC).", "Our DFT code, HSE06 single point with band energies (12 atoms, 64 k-points, bands at 4 k-points): 3.8 min on 16 vCPUs (AMD EPYC).", "Our DFT code, HSE06 single point (12 atoms, 64 k-points): 2.6 min on 16 vCPUs (AMD EPYC).", "Our DFT code, r²SCAN single point with band energies (12 atoms, 72 k-points, bands at 4 k-points): 14 s on 4 vCPUs (AMD EPYC).", "Our DFT code, r²SCAN DFPT Γ-point phonons, permittivity and Born charges with their ground state (12 atoms, 96 k-points, further k-points of its own for the field's response): 2.8 min on 16 vCPUs (AMD EPYC).", "pydefect, finite-size charge corrections, 12 runs: 2 to 3 s each on 4 vCPUs, summing to 25 s.", "Its runs, timed or not, include those on the perfect crystal, and the semilocal search for the defect's structures."]}}